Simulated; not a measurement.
{"formula": "Rb3LiCd2H8", "space_group": "P-3m1", "property": "refractive index and optical absorption", "method": {"name": "r²SCAN by independent particles, moved to HSE06's gap, without excitons, local fields, phonons or spin–orbit coupling", "program": "dft", "known_error": "In our tests on 54 crystals with direct gaps over 1.2 eV, it missed the refractive index measured below the gap by 3% on average, while Abbe numbers were about a quarter too high, and absorption near the edge was often only half the measured."}, "notes": ["Coordinates of k are in the reciprocal axes of the conventional cell.", "The remaining notes are on the crystal's structure and ground state.", "The gap in r²SCAN is typically 20 to 30% too narrow, by our tests."], "structure": {"cell": {"a": 5.998, "c": 7.949}, "sites": [["Rb", "1a", 0, 0, 0], ["Rb", "2d", "1/3", "2/3", 0.3295], ["Li", "1b", 0, 0, 0.5], ["Cd", "2d", "1/3", "2/3", 0.7592], ["H", "2d", "1/3", "2/3", 0.9824], ["H", "6i", 0.1689, 0.8311, 0.6643]], "relaxed_in": "r²SCAN", "starting_structure": "a calculated one from the Alexandria database"}, "values": {"refractive_index_at_long_wavelengths": 1.77, "electronic_permittivity": 3.13, "refractive_index_at_589_nm": 1.82, "birefringence_at_long_wavelengths": 0.0, "birefringence_at_589_nm": 0.002, "abbe_number": 22, "onset_of_direct_absorption_at_1_per_μm_eV": 5.12, "onset_above_band_gap_eV": 0.42, "onset_of_direct_absorption_at_10_per_μm_eV": 5.39, "direct_absorption_at_589_nm_per_μm": 0, "efficiency_of_an_ideal_solar_cell_0.5_μm_thick_by_direct_absorption_percent": 0.0}, "ground_state": {"method": "r²SCAN", "program": "dft", "energy_above_hull_meV_per_atom": 27, "magnetic_order": "none"}, "notes_on_the_results": {"notes": ["Every transition is moved up by 0.61 eV, which makes the least direct gap 5.10 eV, as in HSE06. The band gap in HSE06 is 4.70 eV, and without phonons nothing is absorbed between the two.", "The transition across r²SCAN's least direct gap, at a point near k = (0, 0, 0.4), is allowed: its Kane energy 2|p|²/m is 1.01 eV, as a mean over polarisations (1.5 across c and 0.00 along c). That is summed over the 2 transitions within about 0.03 eV of the lowest.", "The polarisations' onsets lie close together: their spread, from where one reaches 1 per μm to where all do, is 0.02 eV.", "Up to 12 eV, the mean ε₂, smoothed by 0.1 eV, has peaks of 8.8 at 5.9 eV and 2.2 at 8.7 eV.", "The onsets share the error of HSE06's gap. In our tests on crystals other than halides to which it gave 4 to 6 eV, HSE06 missed 14 measured band gaps by 0.4 eV on average, nearly always too narrow, and 28 edges of absorption by as much, either way."]}, "run_times": {"this_property": ["HSE06 single point with band energies (14 atoms, 36 k-points, bands at 6 k-points): 34 s on 16 vCPUs (Intel Xeon).", "r²SCAN single point with independent-particle optics (14 atoms, 100 k-points, 89 bands, k·p interpolation between the k-points): 55 s on 4 vCPUs (Intel Xeon).", "r²SCAN single point with independent-particle optics (14 atoms, 100 k-points, 1 k-point for the optics, 28 empty bands): 17 s on 4 vCPUs (Intel Xeon).", "Together these used 14 vCPU-minutes."]}}